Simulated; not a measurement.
{"formula": "Sr3ScZr2As6", "space_group": "C2/m", "property": "electric field gradients and quadrupole couplings", "method": {"name": "r²SCAN+rVV10", "program": "dft", "known_error": "In our tests on 74 crystals, 83 quadrupole couplings of various elements lay typically 10% from the measured ones, and within 25% four times in five, though small ones can be far off."}, "notes": ["The gradients are for atoms at rest. Vzz is the tensor's principal value of largest size. A coupling is the size of eQVzz/h, for the isotope's tabulated quadrupole moment Q (Stone, IAEA, INDC(NDS)-0833, 2021). A site's number counts its element's sites in the structure's order."], "caution": "Some of these results are doubtful; see the notes after them.", "structure": {"cell": {"a": 7.002, "b": 12.124, "c": 7.405, "beta": 108.36}, "sites": [["Sr", "2a", 0, 0, 0], ["Sr", "4g", 0, 0.3338, 0], ["Sc", "2d", 0, 0.5, 0.5], ["Zr", "4h", 0, 0.1669, 0.5], ["As", "4i", 0.2352, 0, 0.7118], ["As", "8j", 0.2384, 0.3323, 0.7119]], "relaxed_in": "r²SCAN+rVV10", "starting_structure": "a calculated one from the Alexandria database"}, "values": {"sites": {"Sr1": {"Vzz_1e21_V_per_m2": -1.48, "asymmetry": 0.55, "isotope": "87Sr", "quadrupole_coupling_size_MHz": 10.9, "highest_NQR_line_MHz": 1.78}, "Sr2": {"Vzz_1e21_V_per_m2": -1.39, "asymmetry": 0.34, "isotope": "87Sr", "quadrupole_coupling_size_MHz": 10.3, "highest_NQR_line_MHz": 1.69}, "Sc": {"Vzz_1e21_V_per_m2": -0.58, "asymmetry": 0.01, "isotope": "45Sc", "quadrupole_coupling_size_MHz": 3.07, "highest_NQR_line_MHz": 0.658}, "Zr": {"Vzz_1e21_V_per_m2": -1.17, "asymmetry": 0.0, "isotope": "91Zr", "quadrupole_coupling_size_MHz": 4.99, "highest_NQR_line_MHz": 1.5}, "As1": {"Vzz_1e21_V_per_m2": -1.41, "asymmetry": 0.1, "Vzz_axis": "at 61° to its shortest bond (to Zr)", "isotope": "75As", "quadrupole_coupling_size_MHz": 10.6, "highest_NQR_line_MHz": 5.32}, "As2": {"Vzz_1e21_V_per_m2": -1.52, "asymmetry": 0.07, "Vzz_axis": "at 60° to its shortest bond (to Zr)", "isotope": "75As", "quadrupole_coupling_size_MHz": 11.4, "highest_NQR_line_MHz": 5.72}}}, "ground_state": {"method": "r²SCAN+rVV10", "program": "dft", "energy_above_hull_meV_per_atom": 32, "magnetic_order": "none"}, "notes_on_the_results": {"notes": ["At As1, a coarser mesh of k-points changes the gradient by 5%.", "By Löwdin's projections, As1's p orbital along the axis of Vzz holds 1.33 electrons, and the two across it 1.31 each on average; As2's p orbital along the axis of Vzz holds 1.34 electrons, and the two across it 1.31 each on average. These counts move charge from anions to cations, so they compare only between sites with like neighbours, and to about 0.03 electron. In our tests an imbalance of under 0.2 electron followed the gradient poorly.", "At Sr1, Sr2, Sc and Zr, a coarser mesh of k-points may change the gradient by up to a quarter, or by 0.04 × 10²¹ V/m² where it is small."]}, "run_times": {"this_property": ["r²SCAN+rVV10 single point with electric field gradients, 2 runs (12 atoms): 21 s (288 k-points) and 24 s (648 k-points) on 16 vCPUs (AMD EPYC).", "r²SCAN+rVV10 single point (12 atoms, 288 k-points): 24 s on 16 vCPUs (AMD EPYC).", "Together these used 18 vCPU-minutes."]}}